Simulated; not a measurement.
{"formula": "Pb(VO)2(PO4)2", "space_group": "P2_1/c", "property": "orbital make-up of the electronic states", "method": {"name": "r²SCAN+U (U = 1 eV on V), with Löwdin's projections of the states", "program": "our DFT code", "known_error": "In our tests on eleven compounds of Cr to Ni, VASP's U, which acts on other orbitals than our DFT code's, gave the d states 1 to 9 points more of the valence edge, in one made the lowest empty state another band's, and moved the d states' centre up by up to 0.4 eV and the anion's p down by up to 0.6 in the five where those were compared, while another choice of orbitals often changes a share by 10 to 60% of itself."}, "notes": ["Our DFT code projects the states on free atoms' orbitals, made orthogonal by Löwdin's method, and our own script averages over energy, so counts and shares are approximate.", "A shell's centre is the mean energy of the middle 80% of its filled states, over all its element's atoms, and its marks are the means around their 10% and 90% points. Its count includes its share of the bonds, so a formally empty shell has one too.", "What a shell has below the lowest energy that is counted, as in the 2s bands of N, O and F, is left out, so its count can be short.", "Energies are from the valence-band top, and states are counted down to −12 eV, or −17 for Pb 6s. A shell may have gaps between its marks, so its centre is a mean and needn't be a level. Weight in a distant band can pull a mark far out, and the centre too.", "The U lowers the filled states of the shell that it acts on and raises the empty ones, so these figures depend on its size.", "The shares of the highest filled and the lowest empty state are means over any states that are degenerate with them. Those within 0.3 eV can differ, since a flatter band nearby can outweigh that state.", "The rest of the states lies in shells that aren't named, such as most elements' outer s, or in no orbital, as between the atoms. Most metals' empty p shells aren't projected on, so their neighbours' counts and shares take in part of that weight.", "These states are calculated without spin–orbit coupling, which would split Pb 6p.", "The remaining notes are on the crystal's structure and ground state.", "r²SCAN+U can choose the wrong magnetic order, or give one to a crystal that really has none.", "A U can give moments to a compound with one d electron that really has none, as it does the metal SrVO₃, and VO₂, whose ions really pair."], "caution": "The crystal's structure or ground state is in some doubt; see the notes after the results.", "structure": {"cell": {"a": 5.223, "b": 8.69, "c": 16.687, "beta": 90.9}, "sites": [["Pb", "4e", 0.0463, 0.1994, 0.1814], ["V", "4e", 0.1446, 0.6667, 0.5674], ["V", "4e", 0.4575, 0.0372, 0.3471], ["P", "4e", 0.3566, 0.2155, 0.5199], ["P", "4e", 0.3706, 0.0864, 0.8241], ["O", "4e", 0.1075, 0.1853, 0.0232], ["O", "4e", 0.1398, 0.0558, 0.8782], ["O", "4e", 0.1845, 0.6731, 0.1132], ["O", "4e", 0.2108, 0.5549, 0.8115], ["O", "4e", 0.322, 0.5128, 0.2493], ["O", "4e", 0.3372, 0.0998, 0.4521], ["O", "4e", 0.3569, 0.1379, 0.6039], ["O", "4e", 0.3741, 0.5385, 0.6358], ["O", "4e", 0.3742, 0.2433, 0.2989], ["O", "4e", 0.4048, 0.6839, 0.4865]], "relaxed_in": "r²SCAN+U (U = 1 eV on V)", "starting_structure": "a measured one from the Crystallography Open Database"}, "values": {"filled_shells": {"Pb 6s": {"electrons_per_atom": 1.9, "centre_eV": -6.27, "lower_mark_eV": -8.5, "upper_mark_eV": -2.0}, "Pb 6p": {"electrons_per_atom": 0.7, "centre_eV": -4.67, "lower_mark_eV": -7.2, "upper_mark_eV": -2.6}, "V 3d": {"electrons_per_atom": 3.0, "centre_eV": -3.35, "lower_mark_eV": -6.7, "upper_mark_eV": -0.1}, "P 3p": {"electrons_per_atom": 1.0, "centre_eV": -6.55, "lower_mark_eV": -7.5, "upper_mark_eV": -3.8}, "O 2p": {"electrons_per_atom": 4.9, "centre_eV": -4.13, "lower_mark_eV": -7.5, "upper_mark_eV": -2.0}}, "shares_within_0.3_eV_of_the_valence_band_top_percent": {"V 3d": 72, "O 2p": 24, "P 3p": 1, "Pb 6p": 1, "the rest": 2}, "shares_within_0.3_eV_of_the_conduction_band_bottom_percent": {"V 3d": 70, "O 2p": 22, "Pb 6p": 4, "P 3p": 1, "the rest": 3}, "shares_of_the_highest_filled_state_percent": {"V 3d": 69, "O 2p": 26, "Pb 6p": 1, "Pb 6s": 1, "P 3p": 1, "the rest": 2}, "shares_of_the_lowest_empty_state_percent": {"V 3d": 71, "O 2p": 19, "Pb 6p": 7, "P 3p": 1, "the rest": 4}}, "ground_state": {"method": "r²SCAN+U", "program": "our DFT code", "energy_above_hull_meV_per_atom": 0, "magnetic_order": "antiferromagnetic"}, "notes_on_the_results": {"notes": ["The remaining notes are on the crystal's structure and ground state.", "The electrons with a U may settle in several states, and this is the lowest that a search found in this cell."]}, "run_times": {"this_property": ["Our DFT code, r²SCAN+U single point with density of states (120 atoms, 3×3×3 k-mesh, 168-point k-mesh for the density of states, spin-polarised): 26 min on 16 vCPUs (AMD EPYC)."]}}